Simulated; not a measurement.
{"formula": "Mg8Ru", "space_group": "I4/mmm", "property": "electric field gradients and quadrupole couplings", "method": {"name": "r²SCAN", "program": "dft", "known_error": "In our tests on 74 crystals, 83 quadrupole couplings of various elements lay typically 10% from the measured ones, and within 25% four times in five, though small ones can be far off."}, "notes": ["The gradients are for atoms at rest. Vzz is the tensor's principal value of largest size. A coupling is the size of eQVzz/h, for the isotope's tabulated quadrupole moment Q (Stone, IAEA, INDC(NDS)-0833, 2021). A site's number counts its element's sites in the structure's order."], "caution": "Some of these results are doubtful; see the notes after them.", "structure": {"cell": {"a": 10.185, "c": 3.505}, "sites": [["Mg", "8h", 0.3522, 0.3522, 0], ["Mg", "8i", 0.3293, 0, 0], ["Ru", "2a", 0, 0, 0]], "relaxed_in": "r²SCAN", "starting_structure": "a calculated one from the Alexandria database"}, "values": {"sites": {"Mg1": {"Vzz_1e21_V_per_m2": 0.79, "asymmetry": 0.15, "Vzz_axis": "at right angles to c", "isotope": "25Mg", "quadrupole_coupling_size_MHz": 3.79, "highest_NQR_line_MHz": 1.13}, "Mg2": {"Vzz_1e21_V_per_m2": -0.3, "asymmetry": 0.21, "Vzz_axis": "at right angles to c", "isotope": "25Mg", "quadrupole_coupling_size_MHz": 1.44, "highest_NQR_line_MHz": 0.428}, "Ru": {"Vzz_1e21_V_per_m2": -0.36, "asymmetry": 0.0, "isotope": "101Ru", "quadrupole_coupling_size_MHz": 3.96, "highest_NQR_line_MHz": 1.19}}}, "ground_state": {"method": "r²SCAN", "program": "dft", "energy_above_hull_meV_per_atom": 47, "magnetic_order": "none"}, "notes_on_the_results": {"notes": ["At Mg2, a coarser mesh of k-points changes the gradient by 16%.", "At Ru, a coarser mesh of k-points may change the gradient by up to a quarter, or by 0.04 × 10²¹ V/m² where it is small.", "The remaining notes are on the crystal's structure and ground state.", "The crystal's relaxation moved far from the starting structure."]}, "run_times": {"this_property": ["r²SCAN single point with electric field gradients (9 atoms, 2,187 k-points): 12 s on 16 vCPUs (Intel Xeon).", "r²SCAN single point with electric field gradients (9 atoms, 1,029 k-points): 17 s on 4 vCPUs (Intel Xeon).", "Together these used 4.3 vCPU-minutes."]}}